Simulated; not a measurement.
{"formula": "PbVO3Cl", "space_group": "Pnma", "property": "an insulator's quasiparticle gap, as photoemission measures it", "method": {"name": "G₀W₀, starting from the crystal as relaxed in r²SCAN+rVV10", "program": "dft", "settings": {"start": "r²SCAN"}, "as_run": ["G₀W₀ from r²SCAN, by the DFT code, on the structure that r²SCAN+rVV10 relaxed in the DFT code, with the screening's full dependence on frequency and without spin–orbit coupling or phonons."], "by_quantity": ["band gap, least direct gap: G₀W₀ from r²SCAN"], "in_general": "One step of many-body perturbation theory corrects a starting functional's band edges for screened exchange and correlation. Excitons, phonons and spin–orbit coupling, which usually lower absorption edges, are left out. Started from r²SCAN it averaged 0.1 eV above 24 simple solids' measured gaps, and started from HSE06 0.3, scattering by 0.2. Those tests extrapolated the basis, where this calculation takes the DFT code's correction for it, and their errors needn't hold where compact d or f levels form a band edge. The DFT code calculates the quasiparticle levels. Our own scripts extrapolate them in k-points, apply the DFT code's correction for the incomplete basis, interpolate the corrections onto the crystal's denser bands, and for heavy atoms may estimate spin–orbit coupling from its effect in r²SCAN."}, "notes": ["G₀W₀ from r²SCAN, by the DFT code, on the structure that r²SCAN+rVV10 relaxed in the DFT code, with the screening's full dependence on frequency and without spin–orbit coupling or phonons."], "caution": "Some of these results are doubtful; see the notes after them.", "structure": {"cell": {"a": 10.026, "b": 5.247, "c": 7.093}, "sites": [["Pb", "4c", 0.1743, 0.25, 0.1051], ["V", "4c", 0.0287, 0.25, 0.5684], ["O", "4c", 0.1404, 0.25, 0.7313], ["O", "8d", 0.0894, 0.0061, 0.3875], ["Cl", "4c", 0.3951, 0.25, 0.4461]], "relaxed_in": "r²SCAN+rVV10", "starting_structure": "a measured one from the Crystallography Open Database"}, "values": {"band_gap_by_G₀W₀_from_r²SCAN_in_eV": 3.54, "least_direct_gap_by_G₀W₀_from_r²SCAN_in_eV": 3.72, "excess_of_the_least_direct_gap_over_the_band_gap_by_G₀W₀_from_r²SCAN_in_eV": 0.19}, "notes_on_the_results": {"notes": ["Band gap by G₀W₀: 3.54 eV, indirect, from the zone-boundary point k = (0, 0.5, 0.5) to the zone-boundary point k = (0.5, 0, 0.5). The least direct gap is 3.72 eV, at Γ. In r²SCAN+rVV10 the valence-band top lies elsewhere, at a point near k = (0.13, 0, 0). G₀W₀ puts the band there 0.09 eV below its own top. Here k is in the reciprocal axes of the conventional cell.", "In r²SCAN without rVV10, G₀W₀'s two edge states lie 2.30 eV apart. With bare exact exchange in place of r²SCAN's exchange and correlation they would lie 13.0 eV apart, so screening takes back 9.4 eV. The quasiparticles' weights Z are 0.76 at the top and 0.72 at the bottom.", "Convergence: 16 k-points, with the screening and the empty bands cut off at 100 eV, give an unconverged 3.85 eV between the final edge states. Extrapolating the mesh, from 8 and 16 points, changes that by −0.01 eV. The DFT code's own correction for the incomplete basis, taken from two further runs on that finer mesh, one without it and one with it and with the program's own choice of bands and screening cutoff, changes those states' separation by −0.31 eV. The numerical error is about ±0.25 eV, mostly from the basis. That error's share from the basis isn't measured for this crystal, but is taken as 40% of the correction, and at least 0.25 eV.", "The compact d levels of V converge very slowly with the basis in GW, so where they form a band edge, the gap rests on the DFT code's correction for that basis, and may be off by a few tenths of an eV. But its accuracy isn't established for V, where the error may be larger. Spin–orbit coupling narrows r²SCAN's gap by 0.02 eV, and with its effect on each edge G₀W₀ would give about 3.51 eV."], "on_the_method": {"caveats": ["The compact d levels of V converge very slowly with the basis in GW, so where they form a band edge, the gap rests on the DFT code's correction for that basis, and may be off by a few tenths of an eV. But its accuracy isn't established for V, where the error may be larger.", "The numerical error is about ±0.25 eV, mostly from the basis. That error's share from the basis isn't measured for this crystal, but is taken as 40% of the correction, and at least 0.25 eV."], "uncertainty_of_the_calculation": {"band gap": "0.25 eV"}}}, "run_times": {"this_calculation": ["G₀W₀@r²SCAN quasiparticle energies with their ground state (24 atoms, 8 k-points, 951 bands, 100 eV screening cutoff): 1.7 min on 4 vCPUs (Intel Xeon).", "G₀W₀@r²SCAN quasiparticle energies with their ground state (24 atoms, 16 k-points, 951 bands, 100 eV screening cutoff): 37 s on 16 vCPUs (AMD EPYC).", "G₀W₀@r²SCAN quasiparticle energies without the basis correction, with their ground state (24 atoms, 16 k-points, 951 bands, 100 eV screening cutoff): 96 s on 16 vCPUs (Intel Xeon).", "G₀W₀@r²SCAN quasiparticle energies with the basis correction, with their ground state (24 atoms, 16 k-points, 619 bands, 101 eV screening cutoff): 90 s on 16 vCPUs (Intel Xeon).", "r²SCAN+rVV10 single point with band energies, 2 runs (24 atoms, 36 k-points, bands at 2 k-points): 11 s each on 4 vCPUs (AMD EPYC).", "r²SCAN single point (24 atoms, 36 k-points): 14 s on 4 vCPUs (AMD EPYC).", "r²SCAN single point (24 atoms, 108 k-points): 11 s on 16 vCPUs (AMD EPYC).", "r²SCAN single point with band energies, 2 runs (24 atoms, 36 k-points): 13 s (bands at 46 k-points) and 15 s (bands at 64 k-points) on 16 vCPUs (AMD EPYC).", "r²SCAN single point with band energies, 2 runs (24 atoms, 36 k-points): 12 s (bands at 2 k-points) and 22 s (bands at 16 k-points) on 4 vCPUs (AMD EPYC).", "r²SCAN+SOC single point with band energies (24 atoms, 36 k-points, with a search for the band edges over many further k-points): 30 s on 16 vCPUs (Intel Xeon).", "Together these used 89 vCPU-minutes."]}}